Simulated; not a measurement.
{"material": "amorphous SiO₂/largely crystalline HfO₂ with an oxide layer of 75% Ga and 25% Pr", "family": "dipole layers between amorphous silica and largely crystalline hafnia", "design": {"dopant": "Ga", "codopant": "Pr", "share": 25}, "added_cations_1e14_per_cm2": {"Ga": 5.44, "Pr": 1.81}, "method": "Learned potentials made this structure. NEP89 quenched the two films, and PET-MAD relaxed them, and then, with every mass set to 25 u, melted the middle of the stack at 5000 K, held it at 3200 K for 4.5 ps, cooled it to 1400 K in 9 ps and then to 100 K, and relaxed it. r²SCAN in our DFT code at 500 eV (PAW, Γ point, dipole correction) then relaxed it for up to 12 steps, towards 0.12 eV/Å. Atoms tagged 0 stayed where the potentials put them, and those tagged 2 moved as one body. The undoped stacks' and crystalline oxides' values were calculated beforehand in our DFT code, with the same PAW files. A threshold shift is the vacuum step of a blank, which is the same stack with a layer of HfO₂, less this stack's. The learned potential is poor for open 4f shells, so it melted La in place of Pr, and only the DFT relaxation tells the two apart. There Pr is trivalent, with its 4f electrons held in the core, so their levels are left out of the gap.", "check_against_measurements": "This method missed its check: for six elements, differences between mean shifts were 0.32 V off, where 0.25 was allowed and predicting no change gives 0.44. That supports a large change's direction, and not its size. The other quantities are unchecked. No measured shift was compared for Ga. No measured shift was compared for Pr.", "limits": "There is no silicon channel, gate metal or fixed charge, and the layer was put at the interface by hand. The potentials have no explicit long-range electrostatics. PET-MAD's energies favour large dipoles more than r²SCAN's do, so it probably exaggerates differences between layers. The slab's free faces can set its gap. The melt's height is fixed by an assumed volume for each oxide, which the added thickness mostly repeats.", "note": "This is one small glass. Its step scatters from glass to glass by 0.6 to 1.2 V, depending on the layer, so only the mean of many is a prediction. A state's shares are as our DFT code divides it among the atoms, and another division would give other shares.", "caution": "Some of these results are doubtful; see the notes after them.", "zero_of_the_shifts": "The blank only adds HfO₂ to HfO₂, which should shift nothing, yet its vacuum step lies 0.26 ± 0.05 V from that of the stack with no layer, for an unknown cause. So the zero of these shifts is unsure by about that much, and those from the blank were mostly more negative than the measured ones. This layer's mean shift is negative from the blank and positive from the stack with no layer, so the calculation doesn't show which way it moves a threshold.", "threshold_shift_of_all_cells_V": {"mean": -0.034, "standard_error": 0.068, "cells": 127, "mean_from_the_stack_with_no_layer": 0.227}, "r2SCAN": {"vacuum_step_hafnia_less_silica_eV": -0.531, "slab_gap_eV": 3.863, "highest_filled_state_shares": {"Si": 0.0, "O": 0.95, "Hf": 0.04, "Pr": 0.0, "Ga": 0.0}, "lowest_empty_state_shares": {"Si": 0.07, "O": 0.59, "Hf": 0.03, "Pr": 0.02, "Ga": 0.29}, "threshold_shift_V": -0.736, "largest_force_left_eV_per_angstrom": 0.68, "dopants": {"Ga": {"effective_coordination_number": 3.85, "oxygen_bond_angstrom": 1.85, "share_of_its_oxygens_on_Si": 0.47, "share_of_its_oxygens_on_Hf": 0.32}, "Pr": {"effective_coordination_number": 5.56, "oxygen_bond_angstrom": 2.445, "share_of_its_oxygens_on_Si": 0.3, "share_of_its_oxygens_on_Hf": 0.5}}, "Si_O_Si_bridges": 42, "oxygens_on_one_Si": 12, "O_O_bonds": 0}, "structure_from_the_learned_potentials": {"cell_angstrom": [10.5, 10.5, 29.0], "elements": "Si O Si O O O O O O Si O O Si O O O Si O O O Si O O O Si O O O O O Si O Si Si Si Si Si Si O O O O O Si Si O O O Si O O Si O Si Si O O Si O Si O O O O Si O O O O O Si O O O O Hf O O O O Hf O O Hf O Hf Hf O O O O O Hf O Hf O Hf O Hf Hf Hf O Hf O Hf O Hf O Hf O O Hf O O Hf O Hf O O O O O O Hf Hf Hf Hf O O O O Hf O O O O O O O O O Hf O O Pr O O O Ga O O O O Pr Ga Ga Ga O O O O Ga O Ga", "tags": "11010110011110111000000011111010111100011100100100101001100110111001000112222112122212121111211211121212221122211211221112111221122222221111221211111111111111111111", "positions_angstrom": [[0.217, 1.943, 13.529], [9.619, 1.138, 12.618], [9.562, 9.841, 6.639], [10.023, 8.148, 15.533], [8.583, 8.67, 6.031], [0.056, 7.969, 12.292], [1.277, 2.573, 12.511], [3.155, 3.699, 8.195], [9.185, 4.072, 5.935], [3.869, 5.618, 11.637], [2.522, 0.074, 10.383], [9.833, 9.994, 10.634], [7.586, 7.388, 9.754], [2.905, 9.26, 7.927], [3.97, 8.452, 10.252], [6.424, 3.294, 10.407], [2.636, 9.144, 9.57], [1.441, 1.63, 7.63], [7.373, 2.01, 6.114], [2.531, 6.176, 7.644], [7.741, 3.559, 6.566], [5.068, 5.57, 7.924], [2.299, 7.861, 5.704], [6.284, 1.317, 8.386], [3.622, 0.787, 11.362], [1.358, 3.162, 9.968], [9.159, 7.541, 10.108], [5.364, 4.991, 11.958], [7.484, 10.468, 11.862], [8.574, 0.166, 7.656], [6.899, 9.798, 13.223], [7.752, 3.458, 8.221], [5.244, 9.024, 11.098], [7.195, 2.387, 9.316], [6.798, 4.694, 11.186], [8.853, 0.598, 11.287], [7.122, 0.737, 7.129], [2.515, 6.272, 6.027], [0.587, 4.054, 7.65], [3.569, 2.382, 11.084], [8.003, 4.493, 12.232], [3.628, 5.677, 10.028], [2.121, 0.061, 5.726], [1.067, 1.28, 6.061], [9.284, 6.778, 16.144], [4.037, 5.784, 5.55], [10.129, 0.573, 5.727], [1.264, 8.342, 9.942], [3.575, 5.255, 8.479], [0.416, 9.106, 7.151], [9.33, 5.987, 14.627], [7.108, 8.424, 6.73], [8.066, 8.855, 13.804], [5.492, 5.781, 6.364], [1.964, 9.177, 6.601], [6.58, 8.309, 10.617], [6.463, 0.497, 14.201], [1.657, 3.068, 8.366], [7.347, 8.009, 8.29], [2.186, 3.211, 11.364], [7.156, 5.86, 10.097], [6.373, 9.893, 6.571], [5.514, 8.911, 12.781], [2.693, 4.572, 12.07], [10.345, 8.456, 10.757], [0.985, 2.749, 5.352], [1.237, 5.369, 5.479], [8.408, 1.661, 10.144], [6.233, 7.219, 6.098], [6.572, 4.59, 6.038], [0.334, 4.105, 6.049], [7.75, 6.856, 16.578], [0.537, 1.612, 20.005], [2.268, 8.216, 21.827], [0.505, 3.283, 23.642], [4.017, 7.103, 22.114], [5.762, 5.696, 21.628], [0.511, 4.328, 19.83], [3.934, 9.537, 19.919], [7.521, 0.476, 23.579], [5.576, 0.347, 19.55], [4.013, 3.287, 23.641], [0.511, 0.474, 23.585], [4.011, 1.852, 22.116], [5.074, 6.684, 15.277], [0.517, 7.1, 22.121], [9.248, 5.412, 19.455], [7.509, 3.286, 23.638], [7.533, 4.296, 19.8], [7.664, 6.854, 19.701], [9.278, 3.898, 17.953], [2.046, 4.092, 17.847], [9.259, 4.435, 23.216], [6.88, 4.196, 14.773], [5.899, 5.514, 19.433], [2.255, 0.439, 21.631], [9.18, 0.066, 19.527], [7.224, 9.611, 16.364], [7.535, 2.82, 18.14], [2.259, 4.435, 23.216], [2.236, 0.278, 19.518], [5.761, 2.967, 21.821], [0.61, 8.114, 18.38], [4.009, 5.726, 23.582], [0.507, 1.849, 22.114], [4.023, 8.535, 23.642], [7.161, 8.328, 17.92], [9.472, 1.33, 17.941], [5.762, 4.436, 23.21], [7.516, 8.535, 23.64], [5.767, 8.219, 21.819], [3.874, 8.163, 18.451], [4.427, 3.767, 15.983], [9.26, 5.695, 21.635], [2.325, 5.401, 19.46], [6.372, 4.511, 17.628], [9.27, 9.688, 23.212], [9.27, 8.217, 21.827], [4.152, 4.334, 19.211], [2.205, 9.356, 17.971], [7.32, 9.624, 19.534], [0.522, 8.532, 23.648], [5.568, 7.045, 18.088], [3.795, 2.93, 17.722], [0.508, 2.865, 18.419], [7.512, 1.851, 22.11], [5.77, 9.685, 23.211], [9.285, 9.063, 17.98], [3.982, 6.784, 20.024], [5.764, 0.443, 21.628], [7.508, 5.728, 23.588], [7.517, 7.102, 22.115], [4.013, 0.476, 23.584], [2.258, 2.963, 21.83], [9.265, 0.442, 21.624], [2.253, 5.691, 21.632], [0.441, 6.865, 19.958], [3.901, 1.589, 19.993], [2.31, 6.857, 18.08], [7.318, 1.785, 16.353], [0.511, 5.724, 23.593], [2.268, 9.685, 23.216], [7.529, 1.599, 19.856], [9.259, 2.97, 21.822], [5.26, 2.589, 14.154], [5.053, 0.142, 10.932], [9.802, 3.011, 14.358], [5.297, 9.626, 17.813], [5.826, 5.212, 15.975], [3.106, 8.89, 14.84], [0.483, 9.588, 19.814], [1.003, 0.905, 14.561], [3.5, 0.726, 12.973], [9.093, 0.191, 15.863], [4.203, 7.68, 14.087], [8.535, 4.347, 13.995], [2.842, 0.146, 14.621], [5.538, 1.768, 18.059], [4.181, 1.065, 15.69], [3.691, 6.942, 12.495], [10.064, 6.408, 17.534], [5.875, 0.441, 16.382], [2.177, 1.611, 17.927], [9.557, 7.786, 13.747]]}, "structure_after_r2SCAN": {"cell_angstrom": [10.5, 10.5, 29.0], "elements": "Si O Si O O O O O O Si O O Si O O O Si O O O Si O O O Si O O O O O Si O Si Si Si Si Si Si O O O O O Si Si O O O Si O O Si O Si Si O O Si O Si O O O O Si O O O O O Si O O O O Hf O O O O Hf O O Hf O Hf Hf O O O O O Hf O Hf O Hf O Hf Hf Hf O Hf O Hf O Hf O Hf O O Hf O O Hf O Hf O O O O O O Hf Hf Hf Hf O O O O Hf O O O O O O O O O Hf O O Pr O O O Ga O O O O Pr Ga Ga Ga O O O O Ga O Ga", "tags": "11010110011110111000000011111010111100011100100100101001100110111001000112222112122212121111211211121212221122211211221112111221122222221111221211111111111111111111", "positions_angstrom": [[-0.215, 2.038, 13.507], [9.244, 1.177, 12.592], [9.562, 9.841, 6.639], [9.656, 8.178, 15.552], [8.583, 8.67, 6.031], [-0.034, 8.16, 12.329], [0.825, 2.778, 12.531], [3.155, 3.699, 8.195], [9.185, 4.072, 5.935], [3.677, 5.655, 11.612], [2.284, 0.228, 10.031], [9.839, 10.139, 10.574], [7.394, 7.426, 9.786], [2.905, 9.26, 7.927], [3.64, 8.514, 10.331], [6.198, 3.342, 10.289], [2.416, 9.184, 9.501], [1.441, 1.63, 7.63], [7.373, 2.01, 6.114], [2.531, 6.176, 7.644], [7.741, 3.559, 6.566], [5.068, 5.57, 7.924], [2.299, 7.861, 5.704], [6.284, 1.317, 8.386], [3.234, 0.647, 11.297], [1.346, 3.125, 9.966], [8.907, 7.692, 10.307], [5.165, 5.014, 11.919], [7.398, 10.22, 11.504], [8.574, 0.166, 7.656], [6.749, 9.874, 12.954], [7.752, 3.458, 8.221], [4.974, 9.059, 11.071], [7.096, 2.44, 9.296], [6.587, 4.708, 11.124], [8.701, 0.602, 11.179], [7.122, 0.737, 7.129], [2.515, 6.272, 6.027], [0.587, 4.054, 7.65], [3.294, 2.278, 11.524], [7.758, 4.403, 12.171], [3.529, 5.707, 10.003], [2.121, 0.061, 5.726], [1.067, 1.28, 6.061], [8.661, 6.896, 15.968], [4.037, 5.784, 5.55], [10.129, 0.573, 5.727], [1.052, 8.362, 9.872], [3.575, 5.255, 8.479], [0.416, 9.106, 7.151], [8.877, 6.108, 14.491], [7.108, 8.424, 6.73], [7.918, 9.079, 13.748], [5.492, 5.781, 6.364], [1.964, 9.177, 6.601], [6.168, 8.215, 10.45], [6.464, 0.769, 13.674], [1.657, 3.068, 8.366], [7.347, 8.009, 8.29], [1.943, 3.226, 11.471], [7.046, 5.87, 10.082], [6.373, 9.893, 6.571], [5.372, 8.982, 12.694], [2.499, 4.62, 12.047], [10.201, 8.567, 10.774], [0.985, 2.749, 5.352], [1.237, 5.369, 5.479], [8.295, 1.762, 10.146], [6.233, 7.219, 6.098], [6.572, 4.59, 6.038], [0.334, 4.105, 6.049], [7.113, 7.112, 16.239], [-0.29, 1.807, 19.647], [1.446, 8.417, 21.498], [-0.317, 3.484, 23.313], [3.195, 7.304, 21.785], [4.94, 5.897, 21.299], [-0.285, 4.504, 19.502], [3.116, 9.729, 19.6], [6.699, 0.677, 23.25], [4.751, 0.498, 19.266], [3.191, 3.488, 23.312], [-0.311, 0.675, 23.256], [3.188, 2.053, 21.787], [4.468, 6.788, 15.167], [-0.305, 7.301, 21.792], [8.447, 5.59, 19.179], [6.687, 3.487, 23.309], [6.74, 4.448, 19.514], [6.872, 7.026, 19.399], [8.47, 4.082, 17.632], [1.26, 4.308, 17.511], [8.437, 4.636, 22.886], [6.404, 4.423, 14.621], [5.106, 5.722, 19.146], [1.433, 0.64, 21.302], [8.37, 0.251, 19.192], [6.398, 9.837, 16.019], [6.758, 3.008, 17.885], [1.437, 4.636, 22.887], [1.428, 0.482, 19.189], [4.939, 3.168, 21.492], [-0.186, 8.335, 18.02], [3.187, 5.928, 23.253], [-0.315, 2.05, 21.784], [3.201, 8.736, 23.313], [6.395, 8.518, 17.568], [8.595, 1.54, 17.604], [4.94, 4.638, 22.881], [6.694, 8.736, 23.311], [4.945, 8.42, 21.49], [3.072, 8.348, 18.111], [3.782, 3.842, 15.692], [8.438, 5.896, 21.306], [1.484, 5.64, 19.13], [5.606, 4.68, 17.396], [8.448, 9.889, 22.882], [8.448, 8.418, 21.498], [3.346, 4.56, 18.91], [1.417, 9.575, 17.654], [6.503, 9.813, 19.194], [-0.3, 8.733, 23.319], [4.804, 7.248, 17.822], [3.014, 3.178, 17.464], [-0.284, 3.074, 18.073], [6.69, 2.052, 21.78], [4.948, 9.886, 22.882], [8.464, 9.252, 17.677], [3.145, 6.99, 19.694], [4.942, 0.644, 21.299], [6.686, 5.929, 23.259], [6.695, 7.303, 21.786], [3.191, 0.677, 23.255], [1.436, 3.164, 21.501], [8.443, 0.643, 21.295], [1.431, 5.892, 21.303], [-0.316, 7.074, 19.645], [3.1, 1.802, 19.66], [1.508, 7.058, 17.72], [6.434, 2.034, 15.964], [-0.311, 5.925, 23.264], [1.446, 9.886, 22.887], [6.712, 1.779, 19.558], [8.437, 3.171, 21.493], [5.03, 2.667, 13.965], [4.768, 0.188, 10.915], [9.284, 3.014, 14.376], [4.487, 9.79, 17.514], [5.123, 5.26, 15.727], [2.478, 8.864, 14.929], [-0.321, 9.791, 19.464], [0.526, 0.979, 14.506], [2.71, -0.014, 12.661], [8.246, 0.529, 15.455], [3.543, 7.749, 14.042], [8.109, 4.45, 13.959], [2.235, 0.101, 14.452], [4.742, 1.903, 17.745], [3.632, 1.12, 15.18], [3.428, 7.004, 12.402], [9.292, 6.494, 17.398], [5.057, 0.614, 16.251], [1.42, 1.824, 17.601], [9.382, 7.956, 13.723]]}, "notes_on_the_results": {"known_limit": "Where our DFT code holds a lanthanide's 4f shell in the core, it uses pslibrary's PAW files with an added f projector. That projector was set by agreement with VASP, so a repeat in VASP isn't wholly independent. "}, "run_times": ["melt and quench of 2 cells with the learned potential PET-MAD, 64 runs (164 atoms): 2,189 to 5,315 s each on 4 vCPUs (AMD EPYC, Intel Xeon).", "r²SCAN relaxation in our DFT code, 127 runs (164 atoms): 112 to 1,288 s each on 16 vCPUs (AMD EPYC, Intel Xeon).", "HSE06 single point in our DFT code, 4 runs (164 atoms): 423 to 804 s each on 16 vCPUs (AMD EPYC, Intel Xeon).", "r²SCAN relaxation in our DFT code (164 atoms): 599 s on 16 vCPUs (AMD EPYC)."]}